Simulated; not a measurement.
{"film": "amorphous In–Ga–Zn oxide (In:Ga:Zn = 2:3:1)", "defect": "one added H", "method": "Plane-wave PAW DFT in VASP 6.6.1, with the potentials In_d, Ga_d_GW, Zn, O and H, at 450 eV, in a periodic amorphous cell of about 72 metal atoms, made self-consistent at the one k-point (¼, ¼, ¼). Each run begins with a rough one in PBEsol, which in a charged cell gives a BRMIX warning, as it starts from neutral atoms. Every run is a single point at a structure that r²SCAN relaxed in our DFT code, in a cell that a learned potential had quenched. A defect's structure is a minimum from a search about one site. It needn't be the lowest there, nor its charge the stable one. The cell has one defect for about 100 O, and a uniform background cancels any charge. Its O are matched to the perfect film's by the least movement, which also names any vacant site, and a distance from the defect is from the nearest of that site and its H. r²SCAN and LAK are meta-GGAs, and HSE06 is a screened hybrid. A quadrupole coupling, as NMR sees it, is C_Q = eQV_zz/h, where V_zz is the largest principal value in size of the electric field gradient at the nucleus, with the atoms at rest and no spin. η is that tensor's asymmetry, from 0 to 1, and near 1 the sign of C_Q means little. Q is 2.85783 for ²H, −25.58 for ¹⁷O, 772 for ¹¹⁵In, 107 for ⁷¹Ga and 122 for ⁶⁷Zn, in mb (Pyykkö, Mol. Phys. 116, 1328, 2018), the last good to 8%. The cores are frozen, so their polarisation is left out. The atoms described are any H, any hydroxyl's O, the nearest metal to any H on metal and, where electrons are trapped, the nearby metal or pair of metals whose spheres gain most s electrons in r²SCAN. Beside an H, those must also match the metals that hold the electrons in our DFT code. If that leaves no O or no metal, the most changed one is added, which is that within 4 Å whose 1s level the defect moves most, up or down. In, Ga and Zn count as bonded to O within 2.65, 2.35 and 2.5 Å, and to H within 2.45, 2.2 and 2.25, and H to O within 1.3.", "film's_making": "The film is modelled by 8 cubic, periodic and stoichiometric cells of 174 atoms, with no surface and no hydrogen of their own. A learned potential cooled each from a melt, at 10 K/ps from 1,900 to 700 K, at no pressure. r²SCAN relaxed the cells to zero pressure, though a cube keeps a shear stress of about 1 GPa, and aged them: it put a vacancy (neutral, and +2) or a proton at each O, or a hydride beside each metal atom, relaxed, undid that and relaxed again, and kept any form that was over 0.04 eV lower with no O–O or metal–metal bond. A wider search can still find lower ones. A sputtered or ALD film isn't made so, and its structure may differ.", "known_errors": "Against PySCF's r²SCAN with all electrons in 11 small molecules, the gradients at In, Ga and Zn were on average 10 to 12% too small with the usual potentials, and 2 to 4% with semicore ones, which free the next s and p shells. With either they were about 4% too small at O, and 3% too large at H. In four cells of amorphous InGaZnO₄, semicore potentials raised In's by 10%, Ga's by 9% and Zn's by 4%. No value here is corrected for that. In five defects' cells with the usual potentials, a cutoff of 600 eV or four k-points moved an element's in r²SCAN by under 1% on average. No larger cell was tried, and no second code has repeated a film.", "lab_check": "Against seven measured couplings of Zn, Ga and O in crystalline oxides and hydroxides, r²SCAN's median miss was 20%, which misses our bar of 15%, LAK's 20% and HSE06's 18%. r²SCAN's were 20 to 26% too small at three Ga, 43% at the one Zn, and up to 17% too large at three O. With semicore potentials, which we tried afterwards, its median miss was 18%. We found none at In or H, or in a film.", "series": "Quadrupole couplings: added H atoms in amorphous In–Ga–Zn oxide (In:Ga:Zn = 2:3:1)", "cell": {"name": "cell 7, site 93", "atoms_with_no_defect": "In24 Ga36 Zn12 O102", "side_Å": 12.98, "film's_density_g/cm³": 5.81}, "charge": "+1", "hydrogen_is": "a hydroxyl", "atoms_within_4_Å_of_the_defect_or_described_below,_by_their_numbers_in_this_cell,_xyz_in_Å": "H 174: 0.00 0.00 0.00; O 93: 0.03 0.40 -0.89; O 167: 0.17 -1.29 1.38; Zn 69: 1.13 0.34 2.16; Ga 58: -1.18 -2.22 0.46; O 147: -2.37 -0.96 -0.11; In 0: 0.76 -1.17 -2.24; In 3: -2.10 0.35 -1.66; In 10: 1.72 1.87 -1.03; O 166: 2.18 1.45 0.88; O 151: -0.42 -2.76 -1.13; O 170: -1.74 2.07 1.85; O 103: 2.47 -1.91 -1.24; O 108: 2.60 -1.15 1.93; O 129: -1.03 -0.67 -3.22; O 143: 2.33 0.55 -2.50; O 119: -2.32 2.33 -1.07; Ga 38: 1.23 -2.61 2.30; O 142: 0.50 3.44 -1.61; Ga 29: -2.01 0.87 3.21; O 120: -0.82 -0.41 3.80", "about_this_form": ["A wider search in r²SCAN has since found a lower form at this site and charge."], "nuclei": [{"nucleus": "²H of atom 174", "is": "a hydroxyl's H", "neighbours_(and_how_many_O_each_metal_has)": "nearest O at 0.980 and 1.90 Å; its O has In at 2.20 Å (6 O), In at 2.24 Å (5 O), In at 2.26 Å (5 O)", "C_Q_MHz": {"r²SCAN": 0.249, "LAK": 0.249, "HSE06": 0.251}, "η": {"r²SCAN": 0.06, "LAK": 0.07, "HSE06": 0.06}}, {"nucleus": "¹⁷O of atom 93", "is": "a hydroxyl's O", "neighbours_(and_how_many_O_each_metal_has)": "In at 2.20 Å (6 O), In at 2.24 Å (5 O), In at 2.26 Å (5 O); H at 0.980 Å", "from_the_defect_Å": 0.98, "in_the_perfect_film": "In at 2.05 Å (4 O), In at 2.08 Å (5 O), In at 2.11 Å (5 O)", "moved_from_there_Å": 0.17, "in_the_perfect_film_in_r²SCAN": {"C_Q_MHz": 4.15, "η": 0.22}, "C_Q_MHz": {"r²SCAN": -5.28, "LAK": -5.6, "HSE06": -5.25}, "η": {"r²SCAN": 0.21, "LAK": 0.16, "HSE06": 0.22}}, {"nucleus": "¹¹⁵In of atom 10", "is": "the most changed metal within 4 Å", "neighbours": "O at 2.01, 2.07, 2.07, 2.24 and 2.44 Å; nearest metal Ga at 3.05 Å", "from_the_defect_Å": 2.74, "in_the_perfect_film": "O at 2.02, 2.05, 2.07 and 2.08 Å; nearest metal Ga at 3.19 Å", "moved_from_there_Å": 0.26, "in_the_perfect_film_in_r²SCAN": {"C_Q_MHz": -115, "η": 0.93}, "C_Q_MHz": {"r²SCAN": 321, "LAK": 319, "HSE06": 339}, "η": {"r²SCAN": 0.5, "LAK": 0.5, "HSE06": 0.51}}], "other_atoms_within_4_Å": {"columns": "the atom (and its neighbours), its distance from the defect in Å, C_Q in MHz in the perfect film in r²SCAN, the same here in r²SCAN, LAK and HSE06, and η here in r²SCAN", "rows": ["O 167 (Ga2Zn) 1.90 5.79 5.86 5.59 6.00 0.14", "Zn 69 (4 O) 2.46 25.2 24.6 25.1 24.8 0.74", "Ga 58 (4 O) 2.56 14.9 -17.1 -17.0 -17.9 0.85", "O 147 (InGaZn) 2.56 5.13 5.19 4.74 5.45 0.41", "In 0 (6 O, was 5 O) 2.64 251 -207 -206 -218 1.00", "In 3 (5 O) 2.70 109 116 113 120 0.31", "O 166 (In2Zn) 2.76 4.80 5.32 4.96 5.54 0.48", "O 151 (InGa2) 3.02 5.78 5.99 5.66 6.17 0.11", "O 170 (InGa2) 3.28 -5.47 -5.37 -5.13 -5.53 0.93", "O 103 (In3Zn) 3.36 -2.46 -2.52 -2.33 -2.70 0.39", "O 108 (InGa2Zn) 3.43 2.45 2.65 2.58 2.72 0.54", "O 129 (In2Ga) 3.45 4.60 5.23 4.83 5.49 0.61", "O 143 (In2Ga, was InGaZn) 3.46 2.98 3.17 3.01 3.33 0.76", "O 119 (In2Ga) 3.46 6.21 6.41 5.99 6.65 0.11", "Ga 38 (5 O) 3.69 -20.5 -14.0 -14.1 -14.5 0.73", "O 142 (InGa2, was In2Ga2) 3.83 4.58 4.80 4.51 4.97 0.54", "Ga 29 (4 O) 3.89 -17.9 17.9 17.9 18.5 0.91", "O 120 (Ga2Zn) 3.91 5.87 5.25 5.00 5.41 0.50"]}, "run_times": ["r²SCAN ground state, with core levels and field gradients, in VASP, 2 runs (174 to 175 atoms): 510 to 748 s each on 16 vCPUs (AMD EPYC, Intel Xeon).", "LAK ground state, with core levels and field gradients, in VASP (175 atoms): 637 s on 16 vCPUs (Intel Xeon).", "HSE06 ground state, with core levels and field gradients, in VASP (175 atoms): 3,248 s on 16 vCPUs (Intel Xeon)."]}